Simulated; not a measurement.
{"material": "amorphous SiO₂/largely crystalline HfO₂ with an oxide layer of 50% Ra and 50% Th", "family": "dipole layers between amorphous silica and largely crystalline hafnia", "design": {"dopant": "Ra", "codopant": "Th", "share": 50}, "added_cations_1e14_per_cm2": {"Ra": 3.63, "Th": 3.63}, "method": "Learned potentials made this structure. NEP89 quenched the two films, and PET-MAD relaxed them, and then, with every mass set to 25 u, melted the middle of the stack at 5000 K, held it at 3200 K for 4.5 ps, cooled it to 1400 K in 9 ps and then to 100 K, and relaxed it. r²SCAN at 500 eV (PAW, Γ point, dipole correction) then relaxed it for up to 12 steps, towards 0.12 eV/Å. Atoms tagged 0 stayed where the potentials put them, and those tagged 2 moved as one body. The undoped stacks' and crystalline oxides' values were calculated beforehand in the DFT code, with the same PAW files. A threshold shift is the vacuum step of a blank, which is the same stack with a layer of HfO₂, less this stack's.", "check_against_measurements": "This method missed its check: for six elements, differences between mean shifts were 0.32 V off, where 0.25 was allowed and predicting no change gives 0.44. That supports a large change's direction, and not its size. The other quantities are unchecked. No measured shift was compared for Ra. No measured shift was compared for Th.", "limits": "There is no silicon channel, gate metal or fixed charge, and the layer was put at the interface by hand. The potentials have no explicit long-range electrostatics. PET-MAD's energies favour large dipoles more than r²SCAN's do, so it probably exaggerates differences between layers. The slab's free faces can set its gap. The melt's height is fixed by an assumed volume for each oxide, which the added thickness mostly repeats.", "note": "This is one small glass. Its step scatters from glass to glass by 0.6 to 1.2 V, depending on the layer, so only the mean of many is a prediction. A state's shares are as the DFT code divides it among the atoms, and another division would give other shares.", "zero_of_the_shifts": "The blank only adds HfO₂ to HfO₂, which should shift nothing, yet its vacuum step lies 0.26 ± 0.05 V from that of the stack with no layer, for an unknown cause. So the zero of these shifts is unsure by about that much, and those from the blank were mostly more negative than the measured ones.", "threshold_shift_of_all_cells_V": {"mean": -0.759, "standard_error": 0.076, "cells": 128, "mean_from_the_stack_with_no_layer": -0.494}, "r2SCAN": {"vacuum_step_hafnia_less_silica_eV": -1.806, "slab_gap_eV": 3.596, "highest_filled_state_shares": {"Si": 0.0, "O": 0.87, "Hf": 0.02, "Th": 0.11, "Ra": 0.01}, "lowest_empty_state_shares": {"Si": 0.0, "O": 0.39, "Hf": 0.61, "Th": 0.0, "Ra": 0.0}, "threshold_shift_V": -0.216, "largest_force_left_eV_per_angstrom": 0.111, "dopants": {"Ra": {"effective_coordination_number": 5.88, "oxygen_bond_angstrom": 2.838, "share_of_its_oxygens_on_Si": 0.26, "share_of_its_oxygens_on_Hf": 0.74}, "Th": {"effective_coordination_number": 5.23, "oxygen_bond_angstrom": 2.297, "share_of_its_oxygens_on_Si": 0.41, "share_of_its_oxygens_on_Hf": 0.59}}, "Si_O_Si_bridges": 44, "oxygens_on_one_Si": 9, "O_O_bonds": 0}, "structure_from_the_learned_potentials": {"cell_angstrom": [10.5, 10.5, 30.0], "elements": "Si O Si O Si O Si Si O O O Si O Si O O O Si O O O O Si O Si O O O O Si O O O O O O Si Si Si Si Si O O O O O Si O O O O O O O O O Si O O O Si Si O O O Si O Si O O Si Si O O Hf Hf O O Hf O Hf O O O O Hf Hf O Hf O Hf O O Hf O O O O O Hf O Hf O O O O Hf O O O O Hf O O Hf O O Hf Hf O O Hf O Hf Hf O Hf O O O Hf O O O Hf O O O O O O Hf Hf O O O O O O O Th O O Th Th Ra O O Ra Ra Th O Ra O", "tags": "01010000111111011111110110011001001011101000011110000010000101001101001012122112212112211222111221112121111122121111221112221212122122122212122211111111111111111111", "positions_angstrom": [[3.743, 9.258, 7.311], [6.383, 2.396, 10.855], [0.996, 9.025, 6.47], [4.175, 1.324, 10.744], [5.669, 6.847, 7.477], [3.729, 0.395, 7.525], [1.188, 6.043, 6.15], [9.689, 3.949, 5.919], [0.089, 1.286, 13.319], [3.698, 7.845, 13.841], [5.726, 3.566, 15.711], [8.573, 0.285, 8.984], [8.408, 0.259, 10.603], [5.273, 5.149, 11.786], [6.398, 7.084, 8.902], [10.43, 7.476, 12.734], [6.882, 5.177, 11.6], [5.935, 3.365, 14.129], [0.162, 4.443, 9.944], [8.288, 0.472, 13.074], [5.626, 1.814, 13.739], [5.001, 4.476, 13.28], [3.985, 4.706, 6.272], [9.727, 2.172, 11.153], [1.503, 2.022, 13.172], [5.349, 4.508, 5.346], [6.988, 3.467, 7.18], [9.44, 4.613, 12.238], [2.492, 0.86, 12.563], [10.188, 5.199, 8.585], [9.614, 4.097, 7.546], [10.362, 9.837, 11.732], [8.946, 6.193, 8.869], [3.477, 3.138, 6.51], [4.682, 6.679, 11.712], [4.702, 2.614, 8.592], [7.966, 4.958, 12.815], [10.214, 8.264, 11.358], [4.964, 2.692, 10.178], [4.295, 1.884, 7.207], [10.376, 3.634, 11.325], [2.595, 9.152, 6.162], [4.532, 5.652, 7.522], [8.241, 4.316, 5.214], [0.747, 9.041, 8.081], [4.504, 4.174, 10.719], [4.512, 8.117, 12.492], [8.328, 9.131, 8.552], [0.988, 7.94, 10.356], [8.18, 1.117, 6.175], [0.695, 7.567, 5.803], [9.844, 1.242, 8.185], [0.072, 10.287, 5.982], [0.232, 5.026, 5.333], [1.998, 10.374, 10.096], [2.716, 5.594, 5.747], [6.854, 4.629, 6.028], [5.634, 1.477, 6.395], [7.288, 1.22, 8.586], [7.491, 3.676, 13.718], [9.772, 1.103, 6.533], [9.575, 0.753, 12.054], [5.046, 8.304, 6.975], [3.22, 8.6, 8.704], [8.715, 7.867, 10.729], [8.072, 7.576, 9.218], [6.85, 6.189, 6.538], [1.748, 8.949, 9.336], [0.929, 5.877, 7.761], [10.278, 2.436, 5.735], [3.079, 0.22, 11.227], [7.044, 1.832, 7.09], [4.128, 9.917, 15.907], [3.149, 3.119, 22.774], [5.256, 8.57, 15.202], [1.9, 6.611, 24.36], [6.003, 4.866, 24.784], [4.591, 7.067, 16.25], [2.595, 9.858, 20.786], [0.754, 4.862, 24.786], [1.901, 3.114, 24.36], [10.294, 6.053, 15.181], [8.398, 3.113, 22.774], [7.235, 8.796, 15.764], [7.302, 6.306, 17.116], [9.812, 8.361, 23.256], [7.15, 3.114, 24.36], [4.35, 8.509, 21.137], [8.995, 3.264, 20.342], [0.756, 8.362, 24.78], [4.563, 8.366, 23.256], [5.677, 10.115, 22.97], [4.473, 4.726, 21.192], [1.982, 2.959, 20.938], [3.236, 4.49, 16.825], [0.755, 1.364, 24.783], [8.397, 6.617, 22.773], [0.475, 3.388, 19.751], [3.204, 3.172, 19.42], [7.821, 8.259, 17.756], [3.196, 4.867, 24.732], [7.391, 6.39, 20.722], [0.426, 6.61, 22.97], [5.651, 3.12, 18.436], [8.906, 9.803, 18.62], [9.589, 5.105, 21.16], [5.592, 9.916, 19.949], [9.837, 8.411, 21.154], [0.428, 3.114, 22.97], [3.147, 10.113, 22.772], [7.114, 4.28, 20.629], [9.813, 4.862, 23.257], [1.889, 5.345, 20.646], [8.704, 6.758, 19.295], [8.646, 10.082, 20.559], [1.88, 8.024, 20.326], [8.447, 1.367, 24.732], [1.899, 10.112, 24.357], [0.246, 6.687, 20.381], [1.636, 1.054, 20.89], [4.59, 1.307, 21.11], [9.813, 1.364, 23.256], [6.005, 1.364, 24.785], [7.149, 6.615, 24.359], [5.379, 3.064, 20.343], [3.197, 8.364, 24.73], [3.679, 6.538, 20.557], [3.197, 1.366, 24.725], [3.607, 10.076, 19.134], [8.444, 4.865, 24.728], [4.563, 4.865, 23.257], [0.639, 6.243, 18.464], [8.448, 8.364, 24.732], [8.397, 10.115, 22.775], [1.959, 4.597, 18.407], [5.676, 3.114, 22.972], [3.148, 6.614, 22.773], [6.006, 8.367, 24.783], [5.691, 6.478, 19.713], [0.424, 10.113, 22.97], [7.1, 8.646, 20.631], [4.565, 1.364, 23.254], [7.151, 10.114, 24.361], [5.676, 6.616, 22.969], [6.991, 0.887, 20.043], [5.891, 8.822, 13.098], [9.458, 1.4, 21.097], [2.163, 2.654, 14.467], [6.151, 9.444, 18.13], [3.346, 6.236, 18.635], [9.451, 5.321, 17.142], [3.971, 9.365, 11.535], [9.532, 7.92, 16.74], [6.422, 0.535, 12.034], [9.135, 7.84, 14.528], [2.377, 8.366, 17.315], [0.652, 3.964, 17.059], [1.291, 3.35, 12.136], [2.146, 5.317, 14.272], [7.512, 1.43, 17.129], [5.299, 5.294, 17.449], [7.861, 6.264, 13.751], [3.498, 1.867, 16.44], [8.594, 3.415, 18.421]]}, "structure_after_r2SCAN": {"cell_angstrom": [10.5, 10.5, 30.0], "elements": "Si O Si O Si O Si Si O O O Si O Si O O O Si O O O O Si O Si O O O O Si O O O O O O Si Si Si Si Si O O O O O Si O O O O O O O O O Si O O O Si Si O O O Si O Si O O Si Si O O Hf Hf O O Hf O Hf O O O O Hf Hf O Hf O Hf O O Hf O O O O O Hf O Hf O O O O Hf O O O O Hf O O Hf O O Hf Hf O O Hf O Hf Hf O Hf O O O Hf O O O Hf O O O O O O Hf Hf O O O O O O O Th O O Th Th Ra O O Ra Ra Th O Ra O", "tags": "01010000111111011111110110011001001011101000011110000010000101001101001012122112212112211222111221112121111122121111221112221212122122122212122211111111111111111111", "positions_angstrom": [[3.743, 9.258, 7.311], [6.294, 2.47, 10.843], [0.996, 9.025, 6.47], [4.078, 1.401, 10.738], [5.669, 6.847, 7.477], [3.729, 0.395, 7.525], [1.188, 6.043, 6.15], [9.689, 3.949, 5.919], [-0.062, 1.32, 13.321], [3.567, 7.94, 13.814], [5.655, 3.739, 15.648], [8.565, 0.281, 8.982], [8.366, 0.265, 10.59], [5.093, 5.231, 11.71], [6.398, 7.084, 8.902], [10.42, 7.551, 12.766], [6.686, 5.224, 11.423], [5.796, 3.487, 14.064], [0.166, 4.43, 9.926], [8.202, 0.382, 13.025], [5.496, 1.931, 13.692], [4.836, 4.577, 13.215], [3.985, 4.706, 6.272], [9.625, 2.196, 11.141], [1.349, 2.082, 13.195], [5.349, 4.508, 5.346], [6.988, 3.467, 7.18], [9.246, 4.7, 12.068], [2.322, 0.964, 12.493], [10.188, 5.199, 8.585], [9.614, 4.097, 7.546], [10.349, 9.886, 11.672], [8.946, 6.193, 8.869], [3.477, 3.138, 6.51], [4.516, 6.767, 11.65], [4.702, 2.614, 8.592], [7.775, 5.049, 12.639], [10.229, 8.297, 11.366], [4.872, 2.757, 10.178], [4.295, 1.884, 7.207], [10.251, 3.671, 11.307], [2.595, 9.152, 6.162], [4.532, 5.652, 7.522], [8.241, 4.316, 5.214], [0.747, 9.041, 8.081], [4.333, 4.228, 10.66], [4.378, 8.19, 12.463], [8.32, 9.128, 8.542], [1.016, 7.965, 10.376], [8.18, 1.117, 6.175], [0.695, 7.567, 5.803], [9.844, 1.242, 8.185], [0.072, 10.287, 5.982], [0.232, 5.026, 5.333], [1.95, 10.44, 10.011], [2.716, 5.594, 5.747], [6.854, 4.629, 6.028], [5.634, 1.477, 6.395], [7.288, 1.22, 8.586], [7.331, 3.779, 13.57], [9.772, 1.103, 6.533], [9.486, 0.754, 12.024], [5.046, 8.304, 6.975], [3.22, 8.6, 8.704], [8.738, 7.874, 10.721], [8.079, 7.575, 9.221], [6.85, 6.189, 6.538], [1.75, 8.97, 9.336], [0.929, 5.877, 7.761], [10.278, 2.436, 5.735], [2.963, 0.311, 11.2], [7.044, 1.832, 7.09], [4.044, 10.098, 15.846], [3.006, 3.337, 22.747], [5.114, 8.726, 15.152], [1.758, 6.829, 24.333], [5.861, 5.084, 24.757], [4.478, 7.28, 16.274], [2.497, 10.078, 20.73], [0.611, 5.08, 24.759], [1.758, 3.332, 24.333], [9.871, 6.005, 15.092], [8.256, 3.331, 22.747], [7.104, 8.97, 15.696], [7.236, 6.481, 16.995], [9.669, 8.579, 23.229], [7.008, 3.332, 24.334], [4.218, 8.72, 21.115], [8.858, 3.471, 20.307], [0.613, 8.58, 24.753], [4.42, 8.584, 23.229], [5.535, 10.333, 22.943], [4.33, 4.951, 21.168], [1.837, 3.173, 20.91], [3.16, 4.688, 16.785], [0.613, 1.582, 24.756], [8.255, 6.835, 22.746], [0.336, 3.61, 19.738], [3.059, 3.399, 19.405], [7.798, 8.443, 17.634], [3.054, 5.085, 24.705], [7.283, 6.63, 20.683], [0.284, 6.828, 22.943], [5.49, 3.298, 18.422], [8.804, 9.977, 18.608], [9.446, 5.338, 21.115], [5.493, 10.045, 19.892], [9.704, 8.611, 21.132], [0.286, 3.332, 22.943], [3.004, 10.331, 22.745], [6.981, 4.475, 20.602], [9.67, 5.08, 23.23], [1.754, 5.574, 20.629], [8.565, 6.988, 19.223], [8.51, 10.28, 20.524], [1.758, 8.252, 20.263], [8.305, 1.585, 24.705], [1.756, 10.33, 24.33], [0.139, 6.905, 20.324], [1.517, 1.26, 20.834], [4.449, 1.544, 21.108], [9.67, 1.582, 23.229], [5.862, 1.582, 24.758], [7.006, 6.833, 24.332], [5.234, 3.286, 20.321], [3.055, 8.582, 24.704], [3.558, 6.756, 20.509], [3.054, 1.584, 24.698], [3.522, 10.3, 19.093], [8.302, 5.083, 24.702], [4.42, 5.083, 23.23], [0.52, 6.43, 18.413], [8.305, 8.582, 24.705], [8.254, 10.333, 22.748], [1.869, 4.817, 18.356], [5.534, 3.332, 22.944], [3.005, 6.832, 22.746], [5.863, 8.585, 24.756], [5.583, 6.692, 19.697], [0.282, 10.331, 22.943], [6.978, 8.827, 20.697], [4.422, 1.582, 23.227], [7.008, 10.332, 24.334], [5.534, 6.834, 22.942], [6.849, 1.032, 20.0], [5.769, 8.89, 13.032], [9.315, 1.606, 21.074], [1.999, 2.661, 14.509], [6.1, 9.549, 18.128], [3.244, 6.432, 18.606], [9.321, 5.422, 17.133], [3.836, 9.451, 11.525], [9.496, 8.153, 16.591], [6.31, 0.622, 12.044], [8.888, 7.886, 14.426], [2.227, 8.537, 17.251], [0.604, 4.15, 17.005], [1.11, 3.436, 12.208], [1.883, 5.342, 14.277], [7.255, 1.563, 17.158], [5.186, 5.481, 17.358], [7.613, 6.394, 13.499], [3.357, 2.012, 16.594], [8.464, 3.574, 18.396]]}, "run_times": ["melt and quench of 2 cells with the learned potential PET-MAD, 64 runs (164 atoms): 2,146 to 8,077 s each on 4 vCPUs (AMD EPYC, Intel Xeon).", "r²SCAN relaxation, 128 runs (164 atoms): 296 to 2,464 s each on 16 vCPUs (AMD EPYC, Intel Xeon).", "HSE06 single point, 4 runs (164 atoms): 992 to 1,272 s each on 16 vCPUs (Intel Xeon)."]}